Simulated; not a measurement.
{"formula": "PdSbO4", "space_group": "I4_1md", "property": "Bader charges", "method": {"name": "r²SCAN, with Bader's analysis of the density", "program": "our DFT code", "known_error": "In our tests on over 100 crystals, our DFT code's and VASP's mean charges of an element differed by 0.01 e in the median, and by about 0.3 e at most, in perchlorates, where our DFT code's match a calculation with all the electrons."}, "notes": ["Sites are numbered by element in the order of the structure's list, and are given only where an element's atoms differ by 0.05 e or more.", "A Bader charge is not an oxidation state: in a salt it's usually smaller, and in an alloy it also counts how the atoms share the space.", "Our own script averages the atoms' charges, and gives any maximum of the density on a bond between two like atoms of a non-metal or metalloid to those atoms.", "Electrons between the atoms, as in an electride, count as an atom's unless the density has a maximum there.", "The values leave out spin–orbit coupling.", "The remaining notes are on the crystal's structure and ground state.", "Without a U, r²SCAN can turn an insulating oxide or halide with moments into a metal.", "r²SCAN can give a metal moments that are too large, or that the real one lacks, and can choose the wrong order."], "values": {"mean_charges_e": {"Pd": 1.39, "Sb": 3.06, "O": -1.11}, "charges_of_unlike_sites_e": {"O1": -1.03, "O2": -1.19}, "mean_basin_volumes_Å3": {"Pd": 12.2, "Sb": 9.2, "O": 12.0}}, "structure": {"cell": {"a": 6.613, "c": 6.346}, "sites": [["Pd", "4a", 0, 0, 0], ["Sb", "4a", 0, 0, 0.4894], ["O", "8b", 0, 0.1931, 0.2518], ["O", "8b", 0, 0.1935, 0.7305]], "relaxed_in": "r²SCAN", "starting_structure": "a calculated one from the Open Quantum Materials Database"}, "ground_state": {"method": "r²SCAN", "program": "our DFT code", "energy_above_hull_meV_per_atom": 0, "magnetic_order": "ferromagnetic"}, "run_times": {"this_property": ["Our DFT code, r²SCAN single point with Bader charges (12 atoms, 768 k-points, spin-polarised): 31 s on 16 vCPUs (AMD EPYC)."]}}